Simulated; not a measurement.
{"formula": "SrCu2AlS4", "space_group": "I-42m", "property": "electric field gradients and quadrupole couplings", "method": {"name": "r²SCAN", "program": "dft", "known_error": "In our tests on 74 crystals, none a known magnet or with a U, 83 quadrupole couplings lay typically 10% from the measured ones, but small ones can be far off, and in four salts with nearly degenerate d orbitals Fe's Mössbauer splittings were mostly 1.6 to 3 times too large."}, "notes": ["The gradients are for atoms at rest. Vzz is the tensor's principal value of largest size. A coupling is the size of eQVzz/h, for the isotope's tabulated quadrupole moment Q (Stone, IAEA, INDC(NDS)-0833, 2021).", "The gradients are those of the magnetic state, whose order, uneven filling of the orbitals or slight distortion can give a site a gradient or an asymmetry that the structure's symmetry forbids. Where it makes a site's atoms differ, the largest is given. An NQR line leaves out the hyperfine field of that order, which would split it."], "caution": "Some of these results are doubtful; see the notes after them.", "values": {"sites": {"Sr": {"Vzz_1e21_V_per_m2": 0.06, "asymmetry": 0.0, "isotope": "87Sr", "quadrupole_coupling_size_MHz": 0.431, "highest_NQR_line_MHz": 0.072}, "Cu": {"Vzz_1e21_V_per_m2": 1.61, "asymmetry": 0.0, "Vzz_axis": "along c", "isotope": "63Cu", "quadrupole_coupling_size_MHz": 8.58, "highest_NQR_line_MHz": 4.29}, "Al": {"Vzz_1e21_V_per_m2": -0.23, "asymmetry": 0.0, "isotope": "27Al", "quadrupole_coupling_size_MHz": 0.798, "highest_NQR_line_MHz": 0.239}, "S": {"Vzz_1e21_V_per_m2": -7.68, "asymmetry": 0.67, "isotope": "33S", "quadrupole_coupling_size_MHz": 12.9, "highest_NQR_line_MHz": 6.91}}}, "structure": {"cell": {"a": 6.36, "c": 7.799}, "sites": [["Sr", "2a", 0, 0, 0], ["Cu", "4d", 0, 0.5, 0.25], ["Al", "2b", 0, 0, 0.5], ["S", "8i", 0.2022, 0.2022, 0.3305]], "relaxed_in": "r²SCAN", "starting_structure": "a calculated one from the Alexandria database"}, "ground_state": {"method": "r²SCAN", "program": "dft", "energy_above_hull_meV_per_atom": 54, "magnetic_order": "antiferromagnetic", "kind_of_order_is_decided_in_this_method": false}, "notes_on_the_results": {"notes": ["By Löwdin's projections, Cu's d orbitals hold 9.69 electrons, and dxy + dx²−y² − (dxz + dyz)/2 − dz² is −0.18, with z along the axis of Vzz. These counts move charge from anions to cations, so they compare only between sites with like neighbours, and to about 0.03 electron. A positive imbalance makes Vzz more positive, but uneven p orbitals, which aren't counted, often outweigh it.", "At Sr, Al and S, a coarser mesh of k-points may change the gradient by up to a quarter, or by 0.04 × 10²¹ V/m² where it is small.", "The remaining notes are on the crystal's structure and ground state.", "The magnetic order is undecided, since the lowest states are too close to rank with confidence. Only some starts reach its moments, and DFT often gives such a metal moments that the real one lacks, so this one's may not be real."]}, "run_times": {"this_property": ["r²SCAN single point with electric field gradients, 2 runs (16 atoms, spin-polarised): 23 s (288 k-points) and 35 s (588 k-points) on 16 vCPUs (AMD EPYC).", "r²SCAN single point (16 atoms, 288 k-points, spin-polarised): 31 s on 16 vCPUs (AMD EPYC).", "Together these used 24 vCPU-minutes."]}}